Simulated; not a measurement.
{"formula": "Mg2MnTaO6", "space_group": "P1", "property": "magnetocrystalline anisotropy and orbital moments", "method": {"name": "r²SCAN with spin–orbit coupling, in the projected form, by second variation", "program": "dft", "known_error": "Our tests hardly cover such a crystal, and so don't give its error. r²SCAN has no unique form for spins that can tilt. On 60 random magnets with small cells, in the DFT code but with older PAW data and coarser k-meshes, the spin–orbit part in its multicollinear form, which we trust less, differed from the projected form's by a median of 21%, and had the other sign for 6. In the projected form, second variation came within 10% of self-consistent runs for 56 of the 58 of those that had both."}, "notes": ["These values belong to the calculated collinear order, which may well not be the real one, and another order would have others.", "The anisotropy field is 2K/M, the magnetic hardness is √(K/μ₀M²), and the bound on the energy product is for a coercivity as large as that field.", "With so heavy an element, second variation can be a third off a self-consistent result.", "None of the insulators with first-row d³ or high-spin d⁵ ions that we set against measurement had a measured anisotropy over 0.3 meV per magnetic atom. Where the calculated one was larger, PBE and r²SCAN have differed by as much as a factor of two or three.", "The anisotropy is for 0 K, and includes the dipolar energy. We haven't tested the orbital moments against measurements.", "An element's sites are numbered as they come in the structure.", "The remaining notes are on the crystal's structure and ground state.", "In our tests on oxides, the gap in r²SCAN with a U missed measured ones by 0.5 eV on average, and was about as often too wide as too narrow.", "r²SCAN+U can choose the wrong magnetic order, or give one to a crystal that really has none."], "caution": "Some of these results are doubtful; see the notes after them.", "structure": {"cell": {"a": 5.047, "b": 5.168, "c": 5.405, "alpha": 62.71, "beta": 89.7, "gamma": 61.67}, "sites": [["Mg", "1a", 0, 0, 0], ["Mg", "1a", 0.4957, 0.9979, 0.507], ["Mn", "1a", 0.2809, 0.429, 0.8741], ["Ta", "1a", 0.7842, 0.4231, 0.3769], ["O", "1a", 0.073, 0.2521, 0.1678], ["O", "1a", 0.1808, 0.2471, 0.6768], ["O", "1a", 0.4099, 0.5234, 0.1594], ["O", "1a", 0.5608, 0.526, 0.669], ["O", "1a", 0.7065, 0.8772, 0.2028], ["O", "1a", 0.8854, 0.9477, 0.6644]], "relaxed_in": "r²SCAN+U (U = 1.7 eV on Mn)", "starting_structure": "a calculated one from the Alexandria database"}, "values": {"anisotropy_constant_MJ_per_m3": 1.21, "anisotropy_energy_meV_per_magnetic_atom": 0.8, "easy_axis": "[−0.70 1 −0.50]", "hard_axis": "[−0.01 0.15 1]", "direction_is_clear_of_the_known_error": null, "anisotropy_field_T": 6.9, "magnetic_hardness_parameter": 2.81, "bound_on_the_energy_product_kJ_per_m3": 38, "spin_magnetisation_T": 0.44, "orbital_moments_μB": {"spins along [−0.70 1 −0.50]": {"Mn": -0.027, "Ta": -0.005}, "spins along [1 0.42 −0.28]": {"Mn": -0.005, "Ta": -0.004}}}, "ground_state": {"method": "r²SCAN+U", "program": "dft", "energy_above_hull_meV_per_atom": 44, "magnetic_order": "ferromagnetic", "kind_of_order_is_decided_in_this_method": false}, "notes_on_the_results": {"notes": ["These values may be far off, even in sign, since it is an insulator whose Mn has 4 of one spin's d orbitals, and none of the other's, over 80% full.", "Spin–orbit coupling is added to the collinear state by second variation. In r²SCAN the spin moments within atomic spheres are Mn 3.26, O5 0.03, O6 0.06 μB. This calculation leaves out the U, so its moments and gap differ from the ground state's. Without spin–orbit coupling, and on a rough k-mesh, the gap is about 0.9 eV.", "The easiest direction comes out as [−0.70 1 −0.50]. Spins along [1 0.42 −0.28] cost 0.80 meV per magnetic atom more, and along [−0.01 0.15 1], the hardest, 0.83. The barrier between the first two is K = 1.21 MJ/m³.", "In meV per magnetic atom, the energy along [1 0.42 −0.28] less that along [−0.70 1 −0.50] is made of +0.80 from spin–orbit coupling in second variation and +0.00 from the dipolar fields between the atoms (without a sample's shape). Half the change in each element's spin–orbit energy is Mg +0.00, Mn +0.76, Ta +0.08, O −0.03. That splits what two elements cause together equally between them, and would add up to the first part if second order were exact.", "Orbital moments are means over a site's atoms, projected on orthogonalised (Löwdin) atomic orbitals, in second variation, and positive where parallel to the atom's spin.", "The dipolar part is summed over the spin density of the run without spin–orbit coupling. It leaves out each atom's field on itself, taking an atom to be all the points that lie nearest to it. With touching spheres as the atoms, it would be +0.02 meV per magnetic atom, in place of +0.00.", "In its projected form, r²SCAN sees the spin density only along the direction that is being tested, so a tilt of the spins away from that direction has no exchange field.", "The finest k-mesh has 1,200 points, with a smearing of 0.05 eV. The directions are compared by their free energies at that smearing. The PAW data and the cutoff, of 594 eV, are the defaults of the DFT code.", "The remaining notes are on the crystal's structure and ground state.", "The magnetic order is undecided, since the lowest states are too close to rank with confidence.", "The gap depends on the order: in r²SCAN+U and on the same k-points, another state, with opposed spins and no net moment, has a gap that is 0.42 eV wider."]}, "run_times": {"this_property": ["r²SCAN single point, 2 runs (10 atoms, spin-polarised): 24 s (100 k-points) and 32 s (150 k-points) on 4 vCPUs (Intel Xeon).", "NumPy and SciPy, dipolar sum over the spin density: 5 s on 4 vCPUs (Intel Xeon).", "r²SCAN single point with force-theorem magnetic anisotropy, continued from the converged state (10 atoms, 150 k-points, 1,200-point k-mesh for the non-self-consistent bands, spin-polarised): 6.5 min on 4 vCPUs (Intel Xeon).", "Together these used 30 vCPU-minutes."]}}